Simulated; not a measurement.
{"material": "Two layers of WSe₂, parallel", "series": ["Two layers of WSe₂, parallel: the biaxial strain changes", "Two layers of WSe₂, parallel: the vertical pressure changes", "One layer on WSe₂, parallel, on a common lattice: the upper layer changes", "WSe₂ on one layer, parallel, on a common lattice: the lower layer changes", "Bilayers of one compound, trigonal prismatic (H), in which one layer is the mirror image of the other: the compound changes"], "method": "Plane-wave PAW DFT in VASP, with static nuclei and a dipole correction, for a free-standing stack. It's relaxed in r²SCAN+rVV10 at 380 eV and 12×12 k-points, and again in each of rev-vdW-DF2, optB86b-vdW and LDA, on that method's own lattice. The lattice is the lone layer's. HSE06-D3(BJ) gives single points on the r²SCAN+rVV10 structures, at 350 eV and 9×9 k-points. The RPA is a single point on PBEsol's orbitals at the r²SCAN+rVV10 structures, at 350 eV and 6×6 k-points in a cell 21 Å high, extrapolated from a response of up to 150 eV, without its long-wave term. Levels are generalised Kohn–Sham ones, on the mesh and the lines of symmetry, or for HSE06 on its mesh and at the main method's edges and valleys. Spin–orbit coupling is left out unless it's named, and starts with spin were tried in r²SCAN+rVV10. Each layer's type of structure is assumed, and it may never have been made in that form. The whole upper layer is shifted along the cell's long diagonal, and at each shift only its mean place in the plane is held. Each stacking keeps its symmetry, which in the hollows is threefold. Barriers and stresses are read from a Fourier series through those energies and slopes. Real bilayers switch by moving their walls, so the barrier gives no coercive field. The FFT grids are set by hand, so that compared runs share them, and VASP warns wherever one is under its accurate size.", "definitions": "In the eclipsed stacking the facing anions lie over each other, and the hollow ones are a third and two thirds of the cell's long diagonal from it. A stacking's letters are its planes' sites from the bottom, with capitals for the anions and a space between layers. Two layers are parallel if the sites run the same way from the first plane of each to its second. The binding energy is against the layers alone on the same lattice, per area of one interface, and a spacing is between the facing planes of atoms. The potential's step is the electrostatic potential in the vacuum above less that below, and so is positive where the dipole points up. An electron's vacuum level is that much higher below than above. The polarisation is the dipole per area, which is ε₀ times the step. The moved electrons are those that cross the middle of a gap as the layers are put together.", "known_errors": ["Against measurements, r²SCAN+rVV10's mean absolute error, as a share of their mean, is 16% for the steps of BN's and four dichalcogenides' parallel stacks of 2 to 6 layers (chiefly Wang et al., arXiv:2108.07659, and Cao et al., arXiv:2407.20303; 14 values, mostly too low; 18% in changes between like cases, with 13 of 16 the right way; mark met); 2.8% for a BN bilayer's steps up to 1.7 GPa (arXiv:2609.30491; 5 values, mostly too high; 13% in changes between like cases, with 10 of 10 the right way; mark met); 6% for the splittings at K between the layers of WSe₂ (2 values; 36% in changes between like cases, with 1 of 1 the right way; mark met); 7% for bilayers' shear modes (10 values, mostly too low; 29% in changes between like cases, with 4 of 4 the right way; mark met); 6% for their breathing modes (7 values, mostly too low; 48% in changes between like cases, with 5 of 5 the right way; mark met); 51% for a shear wall's width in WS₂ (Weston et al., arXiv:1911.12664, who don't define it; 1 value, too high; mark missed); 0.3% for hexagonal layers' lattice constants, against their bulk crystals' (11 values, mostly too high; 2.2% in changes between like cases, with 53 of 53 the right way; mark met); 1.6% for the distances between layers' middles, against their bulk crystals' (13 values, mostly too high; 3.4% in changes between like cases, with 67 of 67 the right way; mark met). The marks are our own, and were set beforehand.", "Barriers and binding energies weren't checked against measurements. In an early sample of these bilayers, the bridge's energy differs from the RPA's by 6% (40 cases, and 30% at worst) in r²SCAN+rVV10, and by 77% (40 cases, mostly above, and 124% at worst) in HSE06-D3(BJ). Neither the RPA nor HSE06-D3(BJ) has its own spacings, on which that energy depends steeply.", "The LDA has no long-range dispersion. Its binding energies in an early sample of bilayers differ from r²SCAN+rVV10's by 34% (144 cases, mostly below, and 50% at worst).", "In an early sample, Quantum ESPRESSO differs from VASP by 7% (47 cases, mostly below, and at worst −9.9 against +1.9 mV) in the step, and 11% (56 cases, mostly below, and 18% at worst) in the bridge's energy. Each such percentage is the sum of the differences' sizes over the sum of the values'. A later case can differ by more than the sample's worst.", "A Janus layer's own step differs between the codes through Quantum ESPRESSO's potentials, which were made for PBE. In one MoSSe layer its step is 11% under VASP's with PseudoDojo's and 5% over with SG15's, while harder potentials move VASP's by under 2%.", "Band edges and gaps weren't checked against measurements. These methods' gaps, HSE06's included, are usually under a free layer's quasiparticle gap."], "layers_from_the_bottom": [{"layer": "WSe₂", "structure": "trigonal prismatic (H)", "r²SCAN+rVV10": {"own_lattice_constant_A": 3.303, "strain_percent": 0.0, "size_of_its_own_step_V": 0.0}}], "symmetry": "The two hollow stackings are each other's mirror images, with the same energy and opposite dipoles. So only the first is listed, and the bridge and the eclipsed stacking have no vertical dipole.", "lattice_constant_A": {"r²SCAN+rVV10": 3.303, "rev-vdW-DF2": 3.299, "optB86b-vdW": 3.297, "LDA": 3.252}, "binding_energy_in_the_lower_hollow_meV_per_A2": {"r²SCAN+rVV10": 21.25, "LDA": 12.55}, "stackings": {"first hollow": {"sites": "AbA BcB", "spacing_A": {"r²SCAN+rVV10": 3.28, "rev-vdW-DF2": 3.184, "optB86b-vdW": 3.198, "LDA": 3.078}, "potential's_step_mV": {"r²SCAN+rVV10": -47.7, "rev-vdW-DF2": -53.3, "optB86b-vdW": -50.8, "LDA": -66.7, "HSE06-D3(BJ)": -44.7}, "upward_force_left_on_the_upper_layer_eV_per_A_per_cell": {"HSE06-D3(BJ)": -0.164}, "electrons_moved_up_1e12_per_cm2": {"r²SCAN+rVV10": [1.4]}, "rise_of_the_mean_potential_at_the_atoms_between_the_layers_mV": {"r²SCAN+rVV10": -46.4, "rev-vdW-DF2": -51.4, "rev-vdW-DF2 with spin–orbit coupling": -50.7, "optB86b-vdW": -48.7, "LDA": -63.8, "HSE06": -43.7}, "shear_mode_of_rigid_layers_per_cm": {"r²SCAN+rVV10": 13.9, "optB86b-vdW": 14.6, "LDA": 16.5}, "breathing_mode_of_rigid_layers_per_cm": {"r²SCAN+rVV10": 24.7, "rev-vdW-DF2": 25.4, "optB86b-vdW": 25.0, "LDA": 25.5}, "gap_eV": {"r²SCAN+rVV10": 1.548, "rev-vdW-DF2": 1.349, "rev-vdW-DF2 with spin–orbit coupling": 1.071, "optB86b-vdW": 1.375, "LDA": 1.298, "HSE06": 1.929}, "valence_and_conduction_edges_against_the_vacuum_above_eV": {"r²SCAN+rVV10": [-5.249, -3.701], "rev-vdW-DF2": [-5.258, -3.909], "rev-vdW-DF2 with spin–orbit coupling": [-5.085, -4.014], "optB86b-vdW": [-5.222, -3.847], "LDA": [-5.252, -3.954], "HSE06": [-5.433, -3.505]}, "their_places": {"r²SCAN+rVV10": ["Γ, with 47% and 53% on the layers from the bottom", "K, with 100% and 0% on the layers from the bottom"], "rev-vdW-DF2 with spin–orbit coupling": ["K, with 1% and 99% on the layers from the bottom", "0.56 of the way from Γ to K, with 60% and 40% on the layers from the bottom"], "HSE06": ["Γ, with 47% and 53% on the layers from the bottom", "K, with 100% and 0% on the layers from the bottom"]}, "splitting_of_the_top_two_filled_levels_at_K_meV": {"r²SCAN+rVV10": 54.0, "rev-vdW-DF2": 61.0, "rev-vdW-DF2 with spin–orbit coupling": 62.0, "optB86b-vdW": 58.0, "LDA": 78.0, "HSE06": 51.0}}, "bridge": {"sites": "midway between the hollows", "energy_over_the_first_hollow_meV_per_cell": {"r²SCAN+rVV10": 14.36, "LDA": 18.6, "HSE06-D3(BJ)": 30.18, "RPA@PBEsol": 14.1}, "spacing_A": {"r²SCAN+rVV10": 3.39, "LDA": 3.221}, "upward_force_left_on_the_upper_layer_eV_per_A_per_cell": {"HSE06-D3(BJ)": -0.155}}, "eclipsed": {"sites": "AbA AbA", "energy_over_the_first_hollow_meV_per_cell": {"r²SCAN+rVV10": 69.0, "LDA": 68.9, "HSE06-D3(BJ)": 140.48}, "spacing_A": {"r²SCAN+rVV10": 3.878, "rev-vdW-DF2": 3.796, "optB86b-vdW": 3.8, "LDA": 3.811}, "upward_force_left_on_the_upper_layer_eV_per_A_per_cell": {"HSE06-D3(BJ)": -0.126}}}, "sliding_between_the_hollows": {"change_in_the_step_from_the_first_to_the_second_mV": {"r²SCAN+rVV10": 95.4, "rev-vdW-DF2": 106.6, "optB86b-vdW": 101.6, "LDA": 133.5, "HSE06-D3(BJ)": 89.4}, "half_the_change_in_polarisation_pC_per_m": {"r²SCAN+rVV10": 0.422, "rev-vdW-DF2": 0.472, "optB86b-vdW": 0.45, "LDA": 0.591, "HSE06-D3(BJ)": 0.396}, "methods_agree_on_that_change's_sign": "yes", "barrier_from_the_lower_hollow_meV_per_cell": {"r²SCAN+rVV10": 14.36, "LDA": 18.6}, "barrier_from_the_lower_hollow_meV_per_A2": {"r²SCAN+rVV10": 1.519, "LDA": 2.03}, "largest_shear_stress_out_of_the_lower_hollow_MPa": {"r²SCAN+rVV10": 401.0, "LDA": 553.0}}, "lone_wall_between_opposite_domains": {"model": "These are worked out from each method's sliding curve and the layer's stiffness, by the continuum Frenkel–Kontorova model of two flat sheets that share the strain, and not from a cell with a wall in it. A shear wall runs along the slip, and a tensile one across it. The width is the slip over its steepest gradient.", "layer's_C11_and_C12_N_per_m": {"r²SCAN+rVV10": [132.2, 25.9], "rev-vdW-DF2": [124.9, 22.6], "optB86b-vdW": [125.7, 22.8], "LDA": [133.7, 23.4]}, "shear_wall's_energy_eV_per_nm": {"r²SCAN+rVV10": 0.904, "optB86b-vdW": 0.937, "LDA": 1.058}, "shear_wall's_width_nm": {"r²SCAN+rVV10": 4.45, "optB86b-vdW": 4.16, "LDA": 3.87}, "tensile_wall's_energy_eV_per_nm": {"r²SCAN+rVV10": 1.426, "optB86b-vdW": 1.464, "LDA": 1.648}, "tensile_wall's_width_nm": {"r²SCAN+rVV10": 7.03, "optB86b-vdW": 6.5, "LDA": 6.02}}, "r²SCAN+rVV10_along_the_long_diagonal": {"shift_from_the_eclipsed_stacking_A": [0.0, 0.954, 1.907, 2.384, 2.861], "energy_meV_per_cell": [69.0, 43.26, 0.0, 8.17, 14.36], "spacing_A": [3.878, 3.623, 3.28, 3.347, 3.39], "potential's_step_mV": [0.0, -8.0, -47.7, -30.7, 0.0]}, "second_code": {"method": "rev-vdW-DF2 in Quantum ESPRESSO, with PseudoDojo's norm-conserving potentials at 90 Ry, on VASP's structures", "bridge's_energy_over_the_first_hollow_meV_per_cell": {"Quantum ESPRESSO": 13.86}, "first_hollow's_step_mV": {"VASP": -53.3, "Quantum ESPRESSO": -50.8}}, "r²SCAN+rVV10_structure_in_the_first_hollow": {"cell_A": [[2.8606, -1.6516, 0.0], [2.8606, 1.6516, 0.0], [0.0, 0.0, 24.0]], "fractional_positions": {"Se": "0.0000 0.0000 0.2927; 0.0000 0.0000 0.4317; 0.3333 0.3333 0.5683; 0.3333 0.3333 0.7073", "W": "0.3333 0.3333 0.3622; 0.6667 0.6667 0.6378"}}, "run_times": ["rev-vdW-DF2 single point in Quantum ESPRESSO, 2 runs (6 atoms): 276 to 282 s each on 16 vCPUs (AMD EPYC)."]}